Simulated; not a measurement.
{"material": "amorphous Al₄₈Ge₄₀Zr₁₂ oxide", "family": "optical oxide films and glasses", "design": {"base": "Al", "second": "Zr", "second_percent": 12, "third": "Ge", "third_percent": 40, "fourth": null, "fourth_percent": 0}, "nominal_atomic_percent": {"Al": 17.39, "Ge": 14.49, "O": 63.77, "Zr": 4.35}, "method": "The learned potential PET-MAD-S 1.6 cooled 6 melts of about 101 atoms (starting temperature 3200 to 3600 K) at 70 to 79 K/ps, with its pressure corrected to DFT's, to 45% of their starting temperature, and then to 300 K in a few ps. r²SCAN+rVV10 then relaxed each glass's atoms and volume at 0 K. Springs kept the hot anions from pairing. So fast a quench leaves more disorder than a real glass has, and the composition may really crystallise or unmix. VASP then calculated the cells in r²SCAN+rVV10 at one k-point, without spin. A learned potential proposes how the ions follow a strain or a field, and directions in which it slides are pinned. That can leave one cell's modulus a fifth too high. The moduli are Voigt's averages, an upper bound. Neighbours are counted within 1.32 times the cation's usual distance to its three nearest anions, and their means are over the cations. The mean bond length averages each kind of bond's median. The formation energy is from the elements' crystals and molecules, with no correction. The electrons' responses are plain r²SCAN's. The spectrum is of independent electrons on a finer mesh, with the empty bands raised by HSE06's shift. Tauc's line is fitted where α is 30,000 to 200,000 per cm, and no gap is given where it ends well below the cells' lowest transitions. The index is at 633 nm, from ε∞ in a finite field, with that spectrum's dispersion.", "check_against_measurements": {"summary": "Against measurements on dense films and bulk glasses of oxides and oxynitrides, this method's mean error, and its root-mean-square error in a change, were: density 1% low and 5% (45 cases); Young's modulus 18% low and 21% (29 cases); index 1% high and 3% (34 cases); dielectric constant κ 3% low and 37% (76 cases); Tauc gap 13% low and 23% (31 cases, and 1 with no value). Over amorphous materials of all sorts, they were 1% high and 2% for 50 bond lengths, and 1% high and 13% for 53 coordination numbers. No formation energy or thermal conductivity was compared.", "properties": {"density": {"bar": "met", "least_change_taken_as_resolved": "12%"}, "Young's modulus": {"bar": "missed, with an error in a change of 21% (23% among films), against a bar of 11% and 64% for predicting no change", "least_change_taken_as_resolved": "26%"}, "refractive index": {"bar": "missed, with an error in a change of 4.1% among films, against a bar of 3.5% and 19% for predicting no change", "least_change_taken_as_resolved": "7%"}, "dielectric constant κ": {"bar": "missed, with an error in a change of 37% (45% among films), against a bar of 15% and 90% for predicting no change", "least_change_taken_as_resolved": "57%"}, "Tauc gap": {"bar": "missed, with an error in a change of 23%, against a bar of 9% and 39% for predicting no change", "least_change_taken_as_resolved": "26%"}, "mean bond length": {"bar": "missed, with an error in a change of 2.7% among films, against a bar of 2% and 22% for predicting no change", "least_change_taken_as_resolved": "4%"}, "mean coordination number": {"bar": "missed, with an error in a change of 13% (15% among films), against a bar of 10% and 69% for predicting no change", "least_change_taken_as_resolved": "17%"}}}, "density_g_per_cm3": {"mean": 4.124, "standard_error": 0.044, "cells": 6}, "youngs_modulus_gpa": {"mean": 123.217, "standard_error": 5.742, "cells": 6}, "refractive_index": {"mean": 1.806, "standard_error": 0.009, "cells": 4}, "static_dielectric_constant": {"mean": 10.322, "standard_error": 0.422, "cells": 4}, "tauc_gap_ev": {"mean": 4.896, "standard_error": 0.161, "cells": 4}, "mean_coordination": {"mean": 4.845, "standard_error": 0.049, "cells": 6}, "mean_bond_length_angstrom": {"mean": 1.863, "standard_error": 0.005, "cells": 6}, "formation_energy_ev_per_atom": {"mean": -2.626, "standard_error": 0.013, "cells": 6}, "neighbours": {"Al": {"O": {"number": 4.698, "median_distance_angstrom": 1.818}}, "Ge": {"O": {"number": 4.466, "median_distance_angstrom": 1.784}}, "O": {"Al": {"number": 1.287, "median_distance_angstrom": 1.818}, "Ge": {"number": 1.016, "median_distance_angstrom": 1.784}, "Zr": {"number": 0.452, "median_distance_angstrom": 2.167}}, "Zr": {"O": {"number": 6.731, "median_distance_angstrom": 2.167}}}, "spectrum": {"note": "Near and below the gap it includes the defect states that so fast a quench leaves.", "photon_energy_ev": [3.9, 4.4, 4.9, 5.4, 5.9, 6.4, 6.9, 7.4, 7.9], "epsilon_2": [0.0, 0.004, 0.047, 0.146, 0.401, 0.838, 1.325, 1.717, 2.06]}, "notes_on_the_results": {"remarks": ["HSE06's highest filled and lowest empty levels at Γ, which may be a defect's, lie 4.33, 4.91, 4.55, 4.31 eV apart in the cells. It puts the six levels on each side of the gap 1.26 eV further apart, on average, than r²SCAN does.", "Tauc's line is fitted to the cells' mean r²SCAN spectrum of independent electrons, raised by that much, where α is 30,000 to 200,000 cm⁻¹. α first reaches 10,000 cm⁻¹ at 5.15 eV and 100,000 cm⁻¹ at 6.25 eV.", "The cells' own indices are 1.827, 1.784, 1.807, 1.804, and those cells' mean density is 4.174 g/cm³."]}, "run_times": ["melt and quench on the learned potential PET-MAD-S 1.6 (with VASP's single points, to correct its pressure), 2 runs (102 atoms): 3,239 to 5,286 s each on 4 vCPUs (AMD EPYC, Intel Xeon).", "r²SCAN+rVV10 relaxation in VASP, 6 runs (97 to 102 atoms): 361 to 1,007 s each on 16 vCPUs (AMD EPYC, Intel Xeon).", "r²SCAN response to a field in VASP, 4 runs (97 to 102 atoms): 845 to 1,691 s each on 16 vCPUs (AMD EPYC, Intel Xeon).", "r²SCAN+rVV10 force constants in VASP, 4 runs (97 to 102 atoms): 669 to 1,061 s each on 16 vCPUs (AMD EPYC, Intel Xeon).", "r²SCAN+rVV10 elastic constants in VASP, 6 runs (97 to 102 atoms): 1,108 to 1,822 s each on 16 vCPUs (AMD EPYC, Intel Xeon).", "HSE06 levels in VASP, 4 runs (97 to 102 atoms): 188 to 318 s each on 16 vCPUs (AMD EPYC).", "r²SCAN optical spectrum in VASP, 4 runs (97 to 102 atoms): 553 to 968 s each on 16 vCPUs (AMD EPYC).", "melt and quench on the learned potential PET-MAD-S 1.6, 4 runs (97 to 102 atoms): 5,227 to 5,535 s each on 4 vCPUs (AMD EPYC)."]}